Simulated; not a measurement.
{"formula": "K2WO4", "space_group": "C2/m", "property": "relaxed structure and ground state", "method": {"name": "r²SCAN+rVV10", "program": "dft", "spin_orbit_shift_from": {"band gap": "r²SCAN+rVV10+SOC", "formation energy": "r²SCAN+rVV10+SOC"}, "in_general": "The crystal is relaxed with density functional theory in a plane-wave PAW code, using r²SCAN+rVV10, with spin. That is r²SCAN, a meta-GGA functional, with the nonlocal rVV10 term for dispersion forces. DFT starts from a learned potential's guess (PET-MAD or PET-OMat) where that lies near the starting structure, and from the starting structure too where the guess goes far. A few collinear magnetic orders are tried wherever a moment survives, and the relaxation keeps the starting symmetry unless such an order lowers it. All this is at 0 K, for perfectly ordered crystals, without zero-point energy, spin–orbit coupling or a Hubbard U."}, "values": {"volume_Å3_per_atom": 17.75, "density_g_per_cm3": 4.36, "formation_energy_eV_per_atom": -2.388, "cohesive_energy_eV_per_atom": 5.48, "band_gap_eV": 5.22, "least_direct_gap_eV": 5.43, "formation_energy_with_spin_orbit_eV_per_atom": -2.382, "band_gap_with_spin_orbit_eV": 5.22, "magnetic_order": "none"}, "structure": {"cell": {"a": 12.291, "b": 6.006, "c": 7.434, "beta": 115.11}, "sites": [["K", "4i", 0.0073, 0, 0.2354], ["K", "4i", 0.3432, 0, 0.2538], ["W", "4i", 0.3264, 0, 0.7753], ["O", "4i", 0.1698, 0, 0.6135], ["O", "4i", 0.4177, 0, 0.6423], ["O", "8j", 0.1418, 0.2588, 0.0722]], "relaxed_in": "r²SCAN+rVV10", "starting_structure": "a measured one from the Crystallography Open Database", "before_relaxation": {"space_group": "C2/m", "cell": {"a": 12.39, "b": 6.105, "c": 7.56, "beta": 115.96}, "sites": [["K", "4i", 0.01, 0, 0.235], ["K", "4i", 0.346, 0, 0.259], ["W", "4i", 0.3245, 0, 0.7725], ["O", "4i", 0.164, 0, 0.623], ["O", "4i", 0.416, 0, 0.649], ["O", "8j", 0.141, 0.261, 0.074]]}}, "measured": ["Measured at an unlisted temperature: a = 12.390 Å, b = 6.105 Å, c = 7.560 Å and β = 115.96° (Koster et al., Acta Crystallographica B 25, 1704, 1969; COD 2107025). The relaxed volume is 3.4% smaller. In the measured cell, the relaxed fractional coordinates put every atom within 0.13 Å of its measured place."], "notes_on_the_results": {"notes": ["Relaxed K₂WO₄: space group C2/m, 14 atoms in the primitive cell, 17.75 Å³ per atom, 4.36 g/cm³", "Neighbours: K1 has 8 O at 2.67 to 3.16 Å. K2 has 8 O at 2.63 to 3.19 Å. W has 4 O (3 at 1.78 and 1 at 1.79 Å) [WO₄ tetrahedron]. O1 has 1 W at 1.79 Å and 4 K (1 at 2.67, 1 at 2.84 and 2 at 3.19 Å). O2 has 1 W at 1.78 Å and 4 K (1 at 2.63, 1 at 2.70 and 2 at 3.16 Å). O3 has 1 W at 1.78 Å and 4 K at 2.73 to 2.90 Å. The shortest K–K distance is 3.43 Å and K–W 3.48 Å.", "Formation energy: −2.388 eV per atom, from bcc K (space group Im-3m), bcc W (space group Im-3m) and O₂ molecules.", "Cohesive energy: 5.48 eV per atom, from free atoms. The elements' own are K 0.92, W 8.40, O 2.85. The calculated values leave out spin–orbit coupling, which lowers the cohesive energy of this crystal by 0.06 eV per atom, to 5.42. That estimate combines the change in its formation energy with those in the elements' own cohesive energies.", "Magnetism: no moments survive from a start with parallel spins.", "Band gap (r²SCAN+rVV10): 5.22 eV, indirect, from the zone-boundary point k = (1, 0, −0.5) to Γ. The least direct gap is 5.43 eV, at Γ. Here k is in the reciprocal axes of the conventional cell.", "Band gap in r²SCAN+rVV10, with spin–orbit coupling: 5.22 eV, against 5.22 eV without it. With it the least direct gap is 5.43 eV.", "In r²SCAN+rVV10 the coupling raises the formation energy by 0.006 eV per atom, to −2.382."]}, "run_times": {"this_calculation": ["r²SCAN+rVV10 single point, 2 runs (14 atoms): 5 s (30 k-points) and 10 s (36 k-points, spin-polarised) on 4 vCPUs (AMD EPYC).", "r²SCAN+rVV10 single point (14 atoms, 180 k-points): 8 s on 16 vCPUs (Intel Xeon).", "r²SCAN+rVV10 relaxation (14 atoms, 36 k-points, 6 steps): 8 s on 16 vCPUs (Intel Xeon).", "r²SCAN+rVV10 single point with band energies (14 atoms, 36 k-points, bands at 107 k-points): 6 s on 16 vCPUs (AMD EPYC).", "r²SCAN+rVV10 single point with band energies, 2 runs (14 atoms, 36 k-points): 6 s (bands at 11 k-points) and 8 s (bands at 21 k-points) on 4 vCPUs (AMD EPYC).", "r²SCAN+rVV10+SOC single point with band energies (14 atoms, 30 k-points, bands at 12 k-points): 9 s on 16 vCPUs (Intel Xeon).", "Together these used 10 vCPU-minutes."]}}